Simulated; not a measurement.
{"formula": "C3H4AgN3", "space_group": "Pna2_1", "property": "infrared spectrum", "method": {"name": "r²SCAN+rVV10, from the harmonic vibrations at Γ and the Born charges, with the response to a field in r²SCAN", "program": "dft", "known_error": "In our tests of r²SCAN on 200 measured infrared and Raman lines of 41 crystals, half of the frequencies were within 1.6% and nine in ten within 7%, soft ones worst, but no intensity was compared with a measurement."}, "notes": ["By symmetry, the optical modes are 33A2, seen in Raman spectra alone; and 32A1 + 32B1 + 32B2, seen in both Raman and infrared spectra.", "Only a few kinds of bond are examined in naming a mode's motion, so it may also stretch others.", "The lines are at their harmonic, transverse frequencies. Stability away from Γ wasn't calculated. Intensities are areas, averaged over directions and for a mole of the formula as it's written. A relative one has the largest as 100, and is null where symmetry forbids the line. Brackets give the direction of the field that is absorbed. Only the main shares of the kinetic energy are given.", "Harmonic stretches of bonds to H lie several per cent above the real ones.", "The remaining notes are on the crystal's structure and ground state.", "The gap in r²SCAN+rVV10 is typically 20 to 30% too narrow, by our tests."], "caution": "Some of these results are doubtful; see the notes after them.", "values": {"infrared_active_lines": 96, "strongest_line_cm-1": 1479, "its_intensity_km_per_mol": 77.4, "total_intensity_km_per_mol": 738, "highest_polar_longitudinal_frequency_cm-1": 3262, "lines": [{"frequency_cm-1": 27, "symmetry": "A2", "relative_intensity": null, "raman_active": true, "kinetic_energy": "Ag 87%"}, {"frequency_cm-1": 37, "symmetry": "B1 (∥ a)", "relative_intensity": 0, "raman_active": true, "kinetic_energy": "Ag 36%, C 30%, N 30%", "motion": "shifts C₃H₄N₃ groups"}, {"frequency_cm-1": 39, "symmetry": "B2 (∥ b)", "relative_intensity": 0, "raman_active": true, "kinetic_energy": "Ag 65%, N 17%, C 16%"}, {"frequency_cm-1": 42, "symmetry": "A1 (∥ c)", "relative_intensity": 0, "raman_active": true, "kinetic_energy": "Ag 79%"}, {"frequency_cm-1": 46, "symmetry": "A2", "relative_intensity": null, "raman_active": true, "kinetic_energy": "C 46%, N 45%", "motion": "shifts C₃H₄N₃ groups"}, {"frequency_cm-1": 53, "symmetry": "A1 (∥ c)", "relative_intensity": 0, "raman_active": true, "kinetic_energy": "Ag 41%, N 30%, C 26%", "motion": "shifts C₃H₄N₃ groups"}, {"frequency_cm-1": 58, "symmetry": "B1 (∥ a)", "relative_intensity": 0, "raman_active": true, "kinetic_energy": "Ag 63%, N 24%"}, {"frequency_cm-1": 61, "symmetry": "B2 (∥ b)", "relative_intensity": 4, "raman_active": true, "kinetic_energy": "N 35%, Ag 34%, C 28%", "motion": "shifts C₃H₄N₃ groups"}, {"frequency_cm-1": 76, "symmetry": "A2", "relative_intensity": null, "raman_active": true, "kinetic_energy": "Ag 71%"}, {"frequency_cm-1": 76, "symmetry": "A1 (∥ c)", "relative_intensity": 5, "raman_active": true, "kinetic_energy": "Ag 51%, C 27%, N 17%"}, {"frequency_cm-1": 102, "symmetry": "B2 (∥ b)", "relative_intensity": 0, "raman_active": true, "kinetic_energy": "Ag 82%"}, {"frequency_cm-1": 106, "symmetry": "A2", "relative_intensity": null, "raman_active": true, "kinetic_energy": "C 57%, N 20%, H 17%", "motion": "turns C₃H₄N₃ groups"}, {"frequency_cm-1": 110, "symmetry": "B1 (∥ a)", "relative_intensity": 0, "raman_active": true, "kinetic_energy": "Ag 62%, C 20%"}, {"frequency_cm-1": 112, "symmetry": "A1 (∥ c)", "relative_intensity": 8, "raman_active": true, "kinetic_energy": "N 89%", "motion": "turns C₃H₄N₃ groups"}, {"frequency_cm-1": 112, "symmetry": "A2", "relative_intensity": null, "raman_active": true, "kinetic_energy": "Ag 92%"}, {"frequency_cm-1": 115, "symmetry": "B2 (∥ b)", "relative_intensity": 5, "raman_active": true, "kinetic_energy": "C 42%, N 41%", "motion": "turns C₃H₄N₃ groups"}, {"frequency_cm-1": 117, "symmetry": "B1 (∥ a)", "relative_intensity": 5, "raman_active": true, "kinetic_energy": "C 41%, N 31%, Ag 16%"}, {"frequency_cm-1": 122, "symmetry": "B1 (∥ a)", "relative_intensity": 3, "raman_active": true, "kinetic_energy": "C 38%, N 36%", "motion": "turns C₃H₄N₃ groups"}, {"frequency_cm-1": 123, "symmetry": "A1 (∥ c)", "relative_intensity": 3, "raman_active": true, "kinetic_energy": "C 54%, H 23%, N 22%", "motion": "turns C₃H₄N₃ groups"}, {"frequency_cm-1": 126, "symmetry": "A2", "relative_intensity": null, "raman_active": true, "kinetic_energy": "C 43%, N 39%", "motion": "turns C₃H₄N₃ groups"}, {"frequency_cm-1": 130, "symmetry": "B2 (∥ b)", "relative_intensity": 4, "raman_active": true, "kinetic_energy": "N 47%, C 32%", "motion": "turns C₃H₄N₃ groups"}, {"frequency_cm-1": 141, "symmetry": "B1 (∥ a)", "relative_intensity": 4, "raman_active": true, "kinetic_energy": "N 53%, Ag 28%, C 15%"}, {"frequency_cm-1": 142, "symmetry": "B2 (∥ b)", "relative_intensity": 5, "raman_active": true, "kinetic_energy": "N 46%, C 28%, Ag 22%"}, {"frequency_cm-1": 150, "symmetry": "A1 (∥ c)", "relative_intensity": 2, "raman_active": true, "kinetic_energy": "Ag 44%, C 32%, N 18%"}, {"frequency_cm-1": 151, "symmetry": "A2", "relative_intensity": null, "raman_active": true, "kinetic_energy": "N 60%, C 19%", "motion": "turns C₃H₄N₃ groups"}, {"frequency_cm-1": 158, "symmetry": "B2 (∥ b)", "relative_intensity": 4, "raman_active": true, "kinetic_energy": "C 53%, N 22%, H 19%", "motion": "turns C₃H₄N₃ groups"}, {"frequency_cm-1": 160, "symmetry": "B1 (∥ a)", "relative_intensity": 11, "raman_active": true, "kinetic_energy": "C 45%, N 34%", "motion": "turns C₃H₄N₃ groups"}, {"frequency_cm-1": 175, "symmetry": "A1 (∥ c)", "relative_intensity": 3, "raman_active": true, "kinetic_energy": "C 47%, N 26%, H 16%", "motion": "turns C₃H₄N₃ groups"}, {"frequency_cm-1": 190, "symmetry": "A2", "relative_intensity": null, "raman_active": true, "kinetic_energy": "N 40%, C 32%, Ag 22%", "motion": "shifts C₃H₄N₃ groups"}, {"frequency_cm-1": 232, "symmetry": "B1 (∥ a)", "relative_intensity": 22, "raman_active": true, "kinetic_energy": "N 39%, C 31%, H 16%", "motion": "shifts C₃H₄N₃ groups"}, {"frequency_cm-1": 242, "symmetry": "B2 (∥ b)", "relative_intensity": 8, "raman_active": true, "kinetic_energy": "H 43%, N 27%, C 19%"}, {"frequency_cm-1": 243, "symmetry": "A2", "relative_intensity": null, "raman_active": true, "kinetic_energy": "H 78%", "motion": "bends C₃H₄N₃ groups"}, {"frequency_cm-1": 244, "symmetry": "A2", "relative_intensity": null, "raman_active": true, "kinetic_energy": "N 49%, C 32%, H 18%", "motion": "shifts C₃H₄N₃ groups"}, {"frequency_cm-1": 248, "symmetry": "B1 (∥ a)", "relative_intensity": 1, "raman_active": true, "kinetic_energy": "H 82%", "motion": "bends C₃H₄N₃ groups"}, {"frequency_cm-1": 248, "symmetry": "A1 (∥ c)", "relative_intensity": 0, "raman_active": true, "kinetic_energy": "N 41%, C 24%, H 24%"}, {"frequency_cm-1": 256, "symmetry": "A1 (∥ c)", "relative_intensity": 0, "raman_active": true, "kinetic_energy": "H 72%", "motion": "bends C₃H₄N₃ groups"}, {"frequency_cm-1": 256, "symmetry": "B2 (∥ b)", "relative_intensity": 10, "raman_active": true, "kinetic_energy": "H 53%, N 25%, C 15%"}, {"frequency_cm-1": 320, "symmetry": "A1 (∥ c)", "relative_intensity": 12, "raman_active": true, "kinetic_energy": "C 44%, N 32%, H 24%", "motion": "bends C₃H₄N₃ groups"}, {"frequency_cm-1": 324, "symmetry": "B2 (∥ b)", "relative_intensity": 3, "raman_active": true, "kinetic_energy": "C 44%, N 30%, H 27%", "motion": "bends C₃H₄N₃ groups"}, {"frequency_cm-1": 331, "symmetry": "A2", "relative_intensity": null, "raman_active": true, "kinetic_energy": "C 43%, N 29%, H 28%", "motion": "bends C₃H₄N₃ groups"}, {"frequency_cm-1": 332, "symmetry": "B1 (∥ a)", "relative_intensity": 1, "raman_active": true, "kinetic_energy": "C 44%, N 31%, H 25%", "motion": "bends C₃H₄N₃ groups"}, {"frequency_cm-1": 399, "symmetry": "A1 (∥ c)", "relative_intensity": 0, "raman_active": true, "kinetic_energy": "N 40%, C 34%, H 25%", "motion": "bends C₃H₄N₃ groups"}, {"frequency_cm-1": 400, "symmetry": "B2 (∥ b)", "relative_intensity": 21, "raman_active": true, "kinetic_energy": "N 39%, C 34%, H 26%", "motion": "bends C₃H₄N₃ groups"}, {"frequency_cm-1": 404, "symmetry": "B1 (∥ a)", "relative_intensity": 9, "raman_active": true, "kinetic_energy": "N 39%, C 34%, H 26%", "motion": "bends C₃H₄N₃ groups"}, {"frequency_cm-1": 405, "symmetry": "A2", "relative_intensity": null, "raman_active": true, "kinetic_energy": "N 38%, C 36%, H 27%", "motion": "bends C₃H₄N₃ groups"}, {"frequency_cm-1": 679, "symmetry": "B1 (∥ a)", "relative_intensity": 0, "raman_active": true, "kinetic_energy": "N 56%, C 25%, H 19%", "motion": "bends C₃H₄N₃ groups"}, {"frequency_cm-1": 680, "symmetry": "A2", "relative_intensity": null, "raman_active": true, "kinetic_energy": "N 57%, C 25%, H 18%", "motion": "bends C₃H₄N₃ groups"}, {"frequency_cm-1": 680, "symmetry": "B2 (∥ b)", "relative_intensity": 5, "raman_active": true, "kinetic_energy": "N 59%, C 24%, H 17%", "motion": "bends C₃H₄N₃ groups"}, {"frequency_cm-1": 681, "symmetry": "A1 (∥ c)", "relative_intensity": 21, "raman_active": true, "kinetic_energy": "N 59%, C 24%, H 17%", "motion": "bends C₃H₄N₃ groups"}, {"frequency_cm-1": 704, "symmetry": "B2 (∥ b)", "relative_intensity": 3, "raman_active": true, "kinetic_energy": "C 47%, N 39%", "motion": "bends C₃H₄N₃ groups"}, {"frequency_cm-1": 704, "symmetry": "B1 (∥ a)", "relative_intensity": 1, "raman_active": true, "kinetic_energy": "C 44%, N 43%", "motion": "bends C₃H₄N₃ groups"}, {"frequency_cm-1": 705, "symmetry": "A2", "relative_intensity": null, "raman_active": true, "kinetic_energy": "N 48%, C 40%", "motion": "bends C₃H₄N₃ groups"}, {"frequency_cm-1": 705, "symmetry": "A1 (∥ c)", "relative_intensity": 5, "raman_active": true, "kinetic_energy": "N 47%, C 41%", "motion": "bends C₃H₄N₃ groups"}, {"frequency_cm-1": 714, "symmetry": "B1 (∥ a)", "relative_intensity": 0, "raman_active": true, "kinetic_energy": "C 58%, N 28%", "motion": "bends C₃H₄N₃ groups"}, {"frequency_cm-1": 715, "symmetry": "B2 (∥ b)", "relative_intensity": 3, "raman_active": true, "kinetic_energy": "C 57%, N 29%", "motion": "bends C₃H₄N₃ groups"}, {"frequency_cm-1": 716, "symmetry": "A2", "relative_intensity": null, "raman_active": true, "kinetic_energy": "C 63%, N 22%, H 15%", "motion": "bends C₃H₄N₃ groups"}, {"frequency_cm-1": 721, "symmetry": "A1 (∥ c)", "relative_intensity": 4, "raman_active": true, "kinetic_energy": "C 62%, N 23%", "motion": "bends C₃H₄N₃ groups"}, {"frequency_cm-1": 841, "symmetry": "B2 (∥ b)", "relative_intensity": 6, "raman_active": true, "kinetic_energy": "H 70%, C 28%", "motion": "bends C₃H₄N₃ groups"}, {"frequency_cm-1": 842, "symmetry": "A2", "relative_intensity": null, "raman_active": true, "kinetic_energy": "H 69%, C 28%", "motion": "bends C₃H₄N₃ groups"}, {"frequency_cm-1": 842, "symmetry": "B1 (∥ a)", "relative_intensity": 4, "raman_active": true, "kinetic_energy": "H 69%, C 28%", "motion": "bends C₃H₄N₃ groups"}, {"frequency_cm-1": 842, "symmetry": "A1 (∥ c)", "relative_intensity": 21, "raman_active": true, "kinetic_energy": "H 70%, C 27%", "motion": "bends C₃H₄N₃ groups"}, {"frequency_cm-1": 1001, "symmetry": "B1 (∥ a)", "relative_intensity": 18, "raman_active": true, "kinetic_energy": "H 61%, C 23%, N 17%", "motion": "bends C₃H₄N₃ groups"}, {"frequency_cm-1": 1002, "symmetry": "A1 (∥ c)", "relative_intensity": 0, "raman_active": true, "kinetic_energy": "H 61%, C 22%, N 17%", "motion": "bends C₃H₄N₃ groups"}, {"frequency_cm-1": 1002, "symmetry": "B2 (∥ b)", "relative_intensity": 4, "raman_active": true, "kinetic_energy": "H 54%, C 27%, N 19%", "motion": "bends C₃H₄N₃ groups"}, {"frequency_cm-1": 1005, "symmetry": "A2", "relative_intensity": null, "raman_active": true, "kinetic_energy": "H 51%, C 27%, N 21%", "motion": "bends C₃H₄N₃ groups"}, {"frequency_cm-1": 1029, "symmetry": "B1 (∥ a)", "relative_intensity": 5, "raman_active": true, "kinetic_energy": "N 66%, C 29%", "motion": "bends C₃H₄N₃ groups"}, {"frequency_cm-1": 1029, "symmetry": "A1 (∥ c)", "relative_intensity": 0, "raman_active": true, "kinetic_energy": "N 66%, C 28%", "motion": "bends C₃H₄N₃ groups"}, {"frequency_cm-1": 1033, "symmetry": "A2", "relative_intensity": null, "raman_active": true, "kinetic_energy": "N 61%, C 24%", "motion": "bends C₃H₄N₃ groups"}, {"frequency_cm-1": 1034, "symmetry": "B2 (∥ b)", "relative_intensity": 1, "raman_active": true, "kinetic_energy": "N 64%, C 25%", "motion": "bends C₃H₄N₃ groups"}, {"frequency_cm-1": 1057, "symmetry": "A1 (∥ c)", "relative_intensity": 5, "raman_active": true, "kinetic_energy": "H 61%, C 34%", "motion": "bends C₃H₄N₃ groups"}, {"frequency_cm-1": 1057, "symmetry": "A2", "relative_intensity": null, "raman_active": true, "kinetic_energy": "H 59%, C 33%", "motion": "bends C₃H₄N₃ groups"}, {"frequency_cm-1": 1060, "symmetry": "B2 (∥ b)", "relative_intensity": 15, "raman_active": true, "kinetic_energy": "H 57%, C 30%", "motion": "bends C₃H₄N₃ groups"}, {"frequency_cm-1": 1063, "symmetry": "B1 (∥ a)", "relative_intensity": 0, "raman_active": true, "kinetic_energy": "H 62%, C 34%", "motion": "bends C₃H₄N₃ groups"}, {"frequency_cm-1": 1072, "symmetry": "A2", "relative_intensity": null, "raman_active": true, "kinetic_energy": "N 66%, H 22%", "motion": "bends C₃H₄N₃ groups"}, {"frequency_cm-1": 1075, "symmetry": "B1 (∥ a)", "relative_intensity": 9, "raman_active": true, "kinetic_energy": "N 67%, H 22%", "motion": "bends C₃H₄N₃ groups"}, {"frequency_cm-1": 1075, "symmetry": "B2 (∥ b)", "relative_intensity": 8, "raman_active": true, "kinetic_energy": "N 61%, H 25%", "motion": "bends C₃H₄N₃ groups"}, {"frequency_cm-1": 1075, "symmetry": "A1 (∥ c)", "relative_intensity": 0, "raman_active": true, "kinetic_energy": "N 65%, H 23%", "motion": "bends C₃H₄N₃ groups"}, {"frequency_cm-1": 1093, "symmetry": "A2", "relative_intensity": null, "raman_active": true, "kinetic_energy": "N 92%", "motion": "stretches N–N"}, {"frequency_cm-1": 1096, "symmetry": "A1 (∥ c)", "relative_intensity": 0, "raman_active": true, "kinetic_energy": "N 94%", "motion": "stretches N–N"}, {"frequency_cm-1": 1097, "symmetry": "B2 (∥ b)", "relative_intensity": 16, "raman_active": true, "kinetic_energy": "N 91%", "motion": "stretches N–N"}, {"frequency_cm-1": 1099, "symmetry": "B1 (∥ a)", "relative_intensity": 2, "raman_active": true, "kinetic_energy": "N 94%", "motion": "stretches N–N"}, {"frequency_cm-1": 1215, "symmetry": "A2", "relative_intensity": null, "raman_active": true, "kinetic_energy": "H 57%, N 33%", "motion": "bends C₃H₄N₃ groups"}, {"frequency_cm-1": 1216, "symmetry": "A1 (∥ c)", "relative_intensity": 4, "raman_active": true, "kinetic_energy": "H 56%, N 34%", "motion": "bends C₃H₄N₃ groups"}, {"frequency_cm-1": 1217, "symmetry": "B2 (∥ b)", "relative_intensity": 86, "raman_active": true, "kinetic_energy": "H 56%, N 34%", "motion": "bends C₃H₄N₃ groups"}, {"frequency_cm-1": 1220, "symmetry": "B1 (∥ a)", "relative_intensity": 5, "raman_active": true, "kinetic_energy": "H 59%, N 32%", "motion": "bends C₃H₄N₃ groups"}, {"frequency_cm-1": 1307, "symmetry": "B1 (∥ a)", "relative_intensity": 29, "raman_active": true, "kinetic_energy": "N 47%, C 46%", "motion": "stretches C–N"}, {"frequency_cm-1": 1308, "symmetry": "A1 (∥ c)", "relative_intensity": 9, "raman_active": true, "kinetic_energy": "N 47%, C 46%", "motion": "stretches C–N"}, {"frequency_cm-1": 1308, "symmetry": "B2 (∥ b)", "relative_intensity": 15, "raman_active": true, "kinetic_energy": "N 47%, C 46%", "motion": "stretches C–N"}, {"frequency_cm-1": 1310, "symmetry": "A2", "relative_intensity": null, "raman_active": true, "kinetic_energy": "N 48%, C 46%", "motion": "stretches C–N"}, {"frequency_cm-1": 1364, "symmetry": "A1 (∥ c)", "relative_intensity": 0, "raman_active": true, "kinetic_energy": "H 44%, C 38%, N 18%"}, {"frequency_cm-1": 1367, "symmetry": "B1 (∥ a)", "relative_intensity": 17, "raman_active": true, "kinetic_energy": "H 57%, C 30%", "motion": "bends C₃H₄N₃ groups"}, {"frequency_cm-1": 1368, "symmetry": "B2 (∥ b)", "relative_intensity": 2, "raman_active": true, "kinetic_energy": "H 63%, C 27%", "motion": "bends C₃H₄N₃ groups"}, {"frequency_cm-1": 1369, "symmetry": "A2", "relative_intensity": null, "raman_active": true, "kinetic_energy": "H 53%, C 33%", "motion": "bends C₃H₄N₃ groups"}, {"frequency_cm-1": 1383, "symmetry": "B2 (∥ b)", "relative_intensity": 0, "raman_active": true, "kinetic_energy": "C 43%, H 31%, N 26%", "motion": "stretches C–N antisymmetrically"}, {"frequency_cm-1": 1384, "symmetry": "A2", "relative_intensity": null, "raman_active": true, "kinetic_energy": "H 41%, C 38%, N 22%"}, {"frequency_cm-1": 1386, "symmetry": "A1 (∥ c)", "relative_intensity": 1, "raman_active": true, "kinetic_energy": "H 50%, C 32%, N 18%"}, {"frequency_cm-1": 1386, "symmetry": "B1 (∥ a)", "relative_intensity": 47, "raman_active": true, "kinetic_energy": "C 42%, H 33%, N 25%"}, {"frequency_cm-1": 1448, "symmetry": "A2", "relative_intensity": null, "raman_active": true, "kinetic_energy": "H 78%, C 16%", "motion": "bends C₃H₄N₃ groups"}, {"frequency_cm-1": 1453, "symmetry": "A1 (∥ c)", "relative_intensity": 11, "raman_active": true, "kinetic_energy": "H 81%", "motion": "bends C₃H₄N₃ groups"}, {"frequency_cm-1": 1457, "symmetry": "B1 (∥ a)", "relative_intensity": 57, "raman_active": true, "kinetic_energy": "H 74%, C 18%", "motion": "bends C₃H₄N₃ groups"}, {"frequency_cm-1": 1465, "symmetry": "B2 (∥ b)", "relative_intensity": 22, "raman_active": true, "kinetic_energy": "H 79%, C 16%", "motion": "bends C₃H₄N₃ groups"}, {"frequency_cm-1": 1477, "symmetry": "A1 (∥ c)", "relative_intensity": 0, "raman_active": true, "kinetic_energy": "H 76%, C 20%", "motion": "bends C₃H₄N₃ groups"}, {"frequency_cm-1": 1477, "symmetry": "A2", "relative_intensity": null, "raman_active": true, "kinetic_energy": "H 83%", "motion": "bends C₃H₄N₃ groups"}, {"frequency_cm-1": 1479, "symmetry": "B2 (∥ b)", "relative_intensity": 100, "raman_active": true, "kinetic_energy": "H 75%, C 21%", "motion": "bends C₃H₄N₃ groups"}, {"frequency_cm-1": 1481, "symmetry": "B1 (∥ a)", "relative_intensity": 2, "raman_active": true, "kinetic_energy": "H 73%, C 21%", "motion": "bends C₃H₄N₃ groups"}, {"frequency_cm-1": 1498, "symmetry": "B2 (∥ b)", "relative_intensity": 3, "raman_active": true, "kinetic_energy": "C 70%, N 19%", "motion": "stretches C–N"}, {"frequency_cm-1": 1498, "symmetry": "A1 (∥ c)", "relative_intensity": 4, "raman_active": true, "kinetic_energy": "C 64%, N 18%, H 18%", "motion": "stretches C–N"}, {"frequency_cm-1": 1501, "symmetry": "A2", "relative_intensity": null, "raman_active": true, "kinetic_energy": "C 74%, N 16%", "motion": "stretches C–N"}, {"frequency_cm-1": 1502, "symmetry": "B1 (∥ a)", "relative_intensity": 53, "raman_active": true, "kinetic_energy": "C 67%, H 16%, N 16%", "motion": "stretches C–N"}, {"frequency_cm-1": 1525, "symmetry": "A1 (∥ c)", "relative_intensity": 19, "raman_active": true, "kinetic_energy": "C 57%, H 26%, N 17%", "motion": "stretches C–N"}, {"frequency_cm-1": 1530, "symmetry": "B2 (∥ b)", "relative_intensity": 55, "raman_active": true, "kinetic_energy": "C 47%, H 38%, N 15%"}, {"frequency_cm-1": 1531, "symmetry": "B1 (∥ a)", "relative_intensity": 2, "raman_active": true, "kinetic_energy": "C 45%, H 39%, N 15%"}, {"frequency_cm-1": 1536, "symmetry": "A2", "relative_intensity": null, "raman_active": true, "kinetic_energy": "C 50%, H 31%, N 18%", "motion": "stretches C–N"}, {"frequency_cm-1": 3017, "symmetry": "A1 (∥ c)", "relative_intensity": 0, "raman_active": true, "kinetic_energy": "H 97%", "motion": "stretches C–H symmetrically"}, {"frequency_cm-1": 3018, "symmetry": "A2", "relative_intensity": null, "raman_active": true, "kinetic_energy": "H 97%", "motion": "stretches C–H symmetrically"}, {"frequency_cm-1": 3019, "symmetry": "B2 (∥ b)", "relative_intensity": 56, "raman_active": true, "kinetic_energy": "H 97%", "motion": "stretches C–H symmetrically"}, {"frequency_cm-1": 3019, "symmetry": "B1 (∥ a)", "relative_intensity": 8, "raman_active": true, "kinetic_energy": "H 97%", "motion": "stretches C–H symmetrically"}, {"frequency_cm-1": 3083, "symmetry": "A1 (∥ c)", "relative_intensity": 16, "raman_active": true, "kinetic_energy": "H 91%", "motion": "stretches C–H antisymmetrically"}, {"frequency_cm-1": 3083, "symmetry": "A2", "relative_intensity": null, "raman_active": true, "kinetic_energy": "H 91%", "motion": "stretches C–H antisymmetrically"}, {"frequency_cm-1": 3085, "symmetry": "B2 (∥ b)", "relative_intensity": 5, "raman_active": true, "kinetic_energy": "H 91%", "motion": "stretches C–H antisymmetrically"}, {"frequency_cm-1": 3085, "symmetry": "B1 (∥ a)", "relative_intensity": 0, "raman_active": true, "kinetic_energy": "H 91%", "motion": "stretches C–H antisymmetrically"}, {"frequency_cm-1": 3125, "symmetry": "B2 (∥ b)", "relative_intensity": 1, "raman_active": true, "kinetic_energy": "H 91%", "motion": "stretches C–H antisymmetrically"}, {"frequency_cm-1": 3125, "symmetry": "A1 (∥ c)", "relative_intensity": 0, "raman_active": true, "kinetic_energy": "H 91%", "motion": "stretches C–H antisymmetrically"}, {"frequency_cm-1": 3125, "symmetry": "B1 (∥ a)", "relative_intensity": 5, "raman_active": true, "kinetic_energy": "H 91%", "motion": "stretches C–H antisymmetrically"}, {"frequency_cm-1": 3125, "symmetry": "A2", "relative_intensity": null, "raman_active": true, "kinetic_energy": "H 91%", "motion": "stretches C–H antisymmetrically"}, {"frequency_cm-1": 3262, "symmetry": "A1 (∥ c)", "relative_intensity": 1, "raman_active": true, "kinetic_energy": "H 91%", "motion": "stretches C–H"}, {"frequency_cm-1": 3262, "symmetry": "B2 (∥ b)", "relative_intensity": 1, "raman_active": true, "kinetic_energy": "H 91%", "motion": "stretches C–H"}, {"frequency_cm-1": 3262, "symmetry": "A2", "relative_intensity": null, "raman_active": true, "kinetic_energy": "H 91%", "motion": "stretches C–H"}, {"frequency_cm-1": 3262, "symmetry": "B1 (∥ a)", "relative_intensity": 0, "raman_active": true, "kinetic_energy": "H 91%", "motion": "stretches C–H"}]}, "structure": {"cell": {"a": 11.099, "b": 11.024, "c": 3.505}, "sites": [["Ag", "4a", 0.1149, 0.0998, 0], ["C", "4a", 0.0702, 0.6379, 0.345], ["C", "4a", 0.1316, 0.7443, 0.5128], ["C", "4a", 0.236, 0.3598, 0.2431], ["N", "4a", 0.0765, 0.8478, 0.5953], ["N", "4a", 0.1627, 0.9233, 0.7435], ["N", "4a", 0.25, 0.7473, 0.6023], ["H", "4a", 0.014, 0.3334, 0.7122], ["H", "4a", 0.0494, 0.5699, 0.5627], ["H", "4a", 0.1284, 0.5954, 0.1331], ["H", "4a", 0.1518, 0.3954, 0.347]], "relaxed_in": "r²SCAN+rVV10", "starting_structure": "a measured one from the Crystallography Open Database"}, "ground_state": {"method": "r²SCAN+rVV10", "program": "dft", "energy_above_hull_meV_per_atom": 216, "magnetic_order": "none"}, "notes_on_the_results": {"notes": ["The second strongest line, at 1217 cm⁻¹, is 86% as strong as the strongest, so a small error could make them change places.", "The Born charges, as means over directions and each element's atoms, are 1.03 for Ag, 0.24 for C, −0.65 for N and 0.05 for H. A line's dipole needn't follow from the mean Born charges, since their principal values run from 0.65 to 1.35 for Ag, from −0.17 to 0.83 for C and from −1.28 to −0.32 for N.", "The remaining notes are on the crystal's structure and ground state.", "Its volume ends 8% smaller and its cell's c ends 8% shorter than in the measured structure from which it began."]}, "run_times": {"this_property": ["r²SCAN+rVV10 finite-difference Γ-point phonons with their ground state (44 atoms, 24 k-points): 4.2 min on 16 vCPUs (AMD EPYC).", "r²SCAN DFPT permittivity and Born charges with their ground state (44 atoms, 24 k-points, further k-points of its own for the field's response): 41 s on 16 vCPUs (Intel Xeon).", "Together these used 79 vCPU-minutes."]}}